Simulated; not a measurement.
{"film": "amorphous In–Ga–Zn oxide (In:Ga:Zn = 2:3:1)", "defect": "one H in an oxygen vacancy", "method": "Plane-wave PAW DFT in VASP 6.6.1, with the potentials In_d, Ga_d_GW, Zn, O and H, at 450 eV, in a periodic amorphous cell of about 72 metal atoms, made self-consistent at the one k-point (¼, ¼, ¼). Each run begins with a rough one in PBEsol, which in a charged cell gives a BRMIX warning, as it starts from neutral atoms. Every run is a single point at a structure that r²SCAN relaxed in our DFT code, in a cell that a learned potential had quenched. A defect's structure is a minimum from a search about one site. It needn't be the lowest there, nor its charge the stable one. The cell has one defect for about 100 O, and a uniform background cancels any charge. Its O are matched to the perfect film's by the least movement, which also names any vacant site, and a distance from the defect is from the nearest of that site and its H. r²SCAN and LAK are meta-GGAs, and HSE06 is a screened hybrid. A shift is a core electron's binding energy, as XPS sees it, less its element's mean in the perfect cell. An initial-state shift has no hole, and is that of the depth of r²SCAN's 1s level, for the metals too. A shift with the hole comes from the cost in total energy of taking an electron from one atom's O 1s, In 3d, Ga 2p or Zn 2p shell and out of the cell, while the valence electrons relax, without spin, and the atoms and the other core electrons are held. That cost less the 1s level's depth is set against its mean over eight O, or two atoms of that metal, drawn at random from the perfect cell, and the difference is added to the initial-state shift. A defect's cell is aligned with the perfect one on the levels of the half of the atoms that lie furthest from the defect. The atoms described are any hydroxyl's O, the nearest metal to any H on metal and, where electrons are trapped, the nearby metal or pair of metals whose spheres gain most s electrons in r²SCAN. Beside an H, those must also match the metals that hold the electrons in our DFT code. If that leaves no O or no metal, the most changed one is added, which is that within 4 Å whose 1s level the defect moves most, up or down. In, Ga and Zn count as bonded to O within 2.65, 2.35 and 2.5 Å, and to H within 2.45, 2.2 and 2.25, and H to O within 1.3.", "film's_making": "The film is modelled by 8 cubic, periodic and stoichiometric cells of 174 atoms, with no surface and no hydrogen of their own. A learned potential cooled each from a melt, at 10 K/ps from 1,900 to 700 K, at no pressure. r²SCAN relaxed the cells to zero pressure, though a cube keeps a shear stress of about 1 GPa, and aged them: it put a vacancy (neutral, and +2) or a proton at each O, or a hydride beside each metal atom, relaxed, undid that and relaxed again, and kept any form that was over 0.04 eV lower with no O–O or metal–metal bond. A wider search can still find lower ones. A sputtered or ALD film isn't made so, and its structure may differ.", "known_errors": "An initial-state shift can have the wrong sign beside a defect: in our first 450 or so defects, r²SCAN's hole added 0.4 to 1.0 eV at a hydroxyl, and took 0.3 to 1.0 eV from a metal with trapped electrons, 0.2 ± 0.1 from a hydride's metal and 0.1 ± 0.2 from an O beside a vacancy. Beside a charged defect that was alone, with no free carriers, the shifts would be roughly 0.2 eV higher for each positive charge and lower for each negative one, which can be 100% of them, and that isn't added. The few drawn atoms leave the zero of the shifts with a hole unsure by about 0.04 eV, or 8% of a shift of 0.5 eV. In five defects' cells, a cutoff of 600 eV or four k-points moved r²SCAN's shifts by at most 0.01 eV, or 2% of their mean size. Between gases, such shifts were within about 5% of those of PySCF with all electrons, though each metal had only two or three gases. No larger cell was tried, and no second code has repeated a film.", "lab_check": "Against hydroxyls' measured O 1s shifts in eight crystalline hydroxides and oxyhydroxides, r²SCAN's were 14% (0.16 eV) off on average, mostly too small, which passes our bar of 25%. LAK's and HSE06's were 12% off. In amorphous InGaZnO₄, ZnGa₂O₄ and ZnAl₂O₄, seven separations of O 1s from a metal's line, less the same in that metal's own oxide, were 92% (0.23 eV) off in r²SCAN, which misses that bar, though the sources themselves scatter by 0.1 to 0.3 eV. The shifts of metal–metal bonds in GaSe and InSe had the right sign and were 33% too small, but are too few for a test. No shift at a vacancy or a hydride was checked.", "series": "XPS shifts: single H atoms in oxygen vacancies in amorphous In–Ga–Zn oxide (In:Ga:Zn = 2:3:1)", "cell": {"name": "cell 6, site 116", "atoms_with_no_defect": "In24 Ga36 Zn12 O102", "side_Å": 13.13, "film's_density_g/cm³": 5.81}, "charge": "−1", "hydrogen_is": "H on metal", "metals_about_the_vacant_site_in_the_perfect_film": "Ga2Zn", "atoms_within_4_Å_of_the_defect_or_described_below,_by_their_numbers_in_this_cell,_xyz_in_Å": "the vacant site: 0.40 0.46 2.42; H 173: 0.00 0.00 0.00; Ga 43: -0.48 -0.52 2.95; Ga 52: 1.46 -0.43 -0.16; Zn 63: 0.14 1.94 2.86; O 134: 0.56 1.86 -1.72; O 156: -2.73 -0.57 0.34; O 154: 1.65 -2.21 0.52; O 167: 0.24 -1.62 4.35; O 102: 2.74 0.87 0.41; O 90: 0.47 3.14 1.23; O 89: 1.70 -1.49 -1.89; O 166: -1.10 -2.07 2.00; O 77: -2.38 -0.36 3.30; O 131: -0.89 -2.69 -1.20; O 95: 1.03 2.69 4.54; Zn 71: -0.27 -1.69 -2.70; O 126: 3.05 -1.29 2.89; O 87: -1.82 2.42 3.96; Ga 30: 2.10 -1.70 4.35; In 12: -0.55 3.28 -0.79; Zn 62: 2.43 2.74 0.87; Zn 70: -2.70 -1.86 -1.01; Zn 69: -3.26 1.01 -0.44; In 15: -0.17 -3.46 0.84; O 99: -2.41 2.31 -1.42; O 98: 3.63 1.16 4.09; Zn 67: -0.61 2.18 5.58; Ga 41: -2.98 -1.45 1.92; Ga 37: 0.73 1.49 -3.47; In 18: 2.28 1.46 5.69; Ga 48: -3.20 1.15 3.86; O 169: -0.23 -0.19 -3.94", "about_this_form": ["A wider search in r²SCAN has since found a lower form at this site and charge.", "Its H is bonded as at charge +1, and metals nearby trap the two further electrons. Except in Ga-rich films with no In, such forms nearly always lie over their site's form at +1 in HSE06, even with the Fermi level at the conduction edge."], "atoms": [{"line": "O 1s of atom 126", "is": "the most changed O within 4 Å", "neighbours_(and_how_many_O_each_metal_has)": "Ga at 1.79 Å (4 O), In at 2.11 Å (5 O), In at 2.14 Å (6 O)", "from_the_defect_Å": 3.22, "in_the_perfect_film": "Ga at 1.84 Å (4 O), Ga at 1.97 Å (4 O), In at 2.20 Å (5 O), In at 2.29 Å (6 O)", "moved_from_there_Å": 0.16, "initial-state_shift_in_r²SCAN_eV": -0.12, "of_which_the_change_from_the_perfect_film_eV": -0.88, "shift_with_the_hole_eV": {"r²SCAN": -0.11, "LAK": -0.1, "HSE06": -0.11}}, {"line": "Ga 2p of atom 52", "is": "the nearest metal to an H on metal", "neighbours": "O at 1.91, 1.92 and 2.04 Å; H at 1.53 Å; nearest metal Ga at 3.15 Å", "from_the_defect_Å": 1.53, "in_the_perfect_film": "O at 1.82, 1.83, 1.84 and 1.97 Å; nearest metal In at 2.95 Å", "moved_from_there_Å": 1.75, "initial-state_shift_in_r²SCAN_eV": 0.37, "of_which_the_change_from_the_perfect_film_eV": -0.04, "shift_with_the_hole_eV": {"r²SCAN": 0.26, "LAK": 0.26, "HSE06": 0.24}}, {"line": "Ga 2p of atom 43", "is": "a metal with a share of the trapped electrons", "neighbours": "O at 1.92, 1.92 and 1.93 Å; nearest metal Zn at 2.54 Å", "from_the_defect_Å": 1.42, "in_the_perfect_film": "O at 1.82, 1.83, 1.83 and 1.84 Å; nearest metal Ga at 2.76 Å", "moved_from_there_Å": 0.44, "s_electrons_gained_in_r²SCAN": 0.12, "initial-state_shift_in_r²SCAN_eV": -0.3, "of_which_the_change_from_the_perfect_film_eV": -0.34, "shift_with_the_hole_eV": {"r²SCAN": -0.72, "LAK": -0.76, "HSE06": -0.8}}, {"line": "Zn 2p of atom 63", "is": "a metal with a share of the trapped electrons", "neighbours": "O at 2.04, 2.05 and 2.29 Å; nearest metal Ga at 2.54 Å", "from_the_defect_Å": 1.56, "in_the_perfect_film": "O at 1.96, 1.97, 2.04 and 2.08 Å; nearest metal Zn at 2.83 Å", "moved_from_there_Å": 0.49, "s_electrons_gained_in_r²SCAN": 0.09, "initial-state_shift_in_r²SCAN_eV": 0.54, "of_which_the_change_from_the_perfect_film_eV": 0.46, "shift_with_the_hole_eV": {"r²SCAN": 0.09, "LAK": 0.05, "HSE06": 0.05}}], "other_atoms_within_4_Å": {"columns": "the atom (and its neighbours), its distance from the defect in Å, its initial-state shift in r²SCAN, and the change in that from the perfect film, in eV", "rows": ["O 134 (InGa) 2.59 -0.99 0.02", "O 156 (GaZn2) 2.81 -0.64 -0.16", "O 154 (In2Ga2, was In2Ga) 2.81 -0.03 0.15", "O 167 (InGa2) 2.85 0.08 -0.44", "O 102 (Ga2Zn) 2.91 0.42 -0.16", "O 90 (InGaZn2) 2.93 0.44 -0.07", "O 89 (Ga3Zn, was Ga2Zn) 2.94 0.85 0.81", "O 166 (InGa2) 2.97 -0.61 -0.39", "O 77 (Ga3) 3.03 -0.21 -0.50", "O 131 (In2Zn2) 3.08 -0.29 0.06", "O 95 (In2Zn2) 3.14 -0.35 -0.08", "Zn 71 (4 O) 3.20 0.66 0.45", "O 87 (GaZn3) 3.33 0.24 -0.37", "Ga 30 (4 O) 3.36 -0.11 -0.41", "In 12 (5 O) 3.42 0.17 0.00", "Zn 62 (4 O) 3.42 0.12 0.05", "Zn 70 (4 O) 3.43 -0.50 0.03", "Zn 69 (3 O) 3.44 0.10 -0.01", "In 15 (6 O, was 5 O) 3.56 0.02 0.03", "O 99 (InGaZn) 3.63 -0.27 0.04", "O 98 (In2Ga) 3.70 -0.50 -0.11", "Zn 67 (4 O) 3.74 -0.11 -0.10", "Ga 41 (5 O) 3.83 -0.66 -0.20", "Ga 37 (4 O) 3.85 0.23 0.06", "In 18 (5 O) 3.90 -0.10 -0.01", "Ga 48 (4 O) 3.94 -0.17 -0.28", "O 169 (InGaZn2) 3.95 0.58 -0.02"]}, "initial-state_shifts_in_r²SCAN_of_the_cell's_101_O": {"mean_change_from_the_perfect_film_of_the_16_within_4_Å_eV": -0.13, "greatest_eV": {"here": 1.05, "at_the_same_sites_in_the_perfect_film": 1.09}, "number_over_+0.8_eV": {"here": 2, "at_the_same_sites_in_the_perfect_film": 1}}, "rough_addition_to_the_shifts_beside_the_defect_if_it_were_alone,_with_no_background_or_free_carriers,_as_a_point_charge_in_the_film's_calculated_static_permittivity_eV": -0.2, "mean_seconds_for_one_hole_on_16_vCPUs,_with_the_last_two_starting_from_r²SCAN's_orbitals": {"the start in PBEsol": 332, "r²SCAN": 531, "LAK": 709, "HSE06": 3409}, "run_times": ["r²SCAN ground state, with core levels and field gradients, in VASP, 2 runs (174 atoms): 623 to 843 s each on 16 vCPUs (AMD EPYC, Intel Xeon).", "single points with a core hole in r²SCAN, then LAK, then HSE06, in VASP, 4 runs (174 atoms): 4,744 to 5,465 s each on 16 vCPUs (AMD EPYC).", "LAK ground state, with core levels and field gradients, in VASP (174 atoms): 879 s on 16 vCPUs (AMD EPYC).", "HSE06 ground state, with core levels and field gradients, in VASP (174 atoms): 2,126 s on 16 vCPUs (Intel Xeon)."]}